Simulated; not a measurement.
{"formula": "Cs4TlCe3Se8", "space_group": "R-3m", "property": "magnetic ground state among collinear orders", "method": {"name": "r²SCAN+rVV10", "program": "dft", "known_error": "On compounds of Ce, Yb and the actinides in our tests, it told rightly whether a magnet has a net moment or is an antiferromagnet in 29 of 41, and gave moments to 30 of 43 that have no magnetic order. Its competing phases and elements may have used any of our builds. Put on one zero, their energies agreed within 0.13 meV per atom in nine of ten, but about one magnetic run in fifty ended in another state."}, "notes": ["The moments are spins alone, and a site's is that within a sphere whose radius is about 0.4 of its atom's shortest bond.", "The polarisation is averaged over about 0.1 eV.", "r²SCAN leaves the 4f electron of trivalent Ce at the Fermi level, which can make an insulator a metal. A partly filled 4f shell has several states in r²SCAN, and a calculation can end in one that is up to 0.1 eV per atom above the lowest.", "r²SCAN+rVV10 can give a metal moments that are too large, or that the real one lacks, and can choose the wrong order.", "The moment on Ce is the spin alone, without the orbital moment, which opposes the spin and is usually larger."], "caution": "Some of these results are doubtful; see the notes after them.", "structure": {"cell": {"a": 8.739, "c": 24.903}, "sites": [["Cs", "3a", 0, 0, 0], ["Cs", "9e", 0.5, 0, 0], ["Tl", "3b", 0, 0, 0.5], ["Ce", "9d", 0.5, 0, 0.5], ["Se", "6c", 0, 0, 0.2302], ["Se", "18h", 0.1613, 0.8387, 0.1032]], "relaxed_in": "r²SCAN+rVV10", "starting_structure": "a calculated one from the Alexandria database"}, "values": {"magnetic_order": "ferromagnetic", "kind_of_order_is_decided_in_this_method": false, "net_moment_μB_per_formula_unit": 2.25, "magnetisation_T": 0.048, "site_moments_μB": {"Ce": 0.77}, "spin_polarisation_at_fermi_level_percent": 83, "list_of_orders": [{"order": "parallel spins", "energy_meV_per_magnetic_atom": 0}, {"order": "spins opposed in none of the Ce–Ce pairs at 4.37 Å and all at 8.68 Å", "energy_meV_per_magnetic_atom": 0.0}, {"order": "spins opposed in 2/3 of the Ce–Ce pairs at 4.37 Å and 1/3 at 8.68 Å", "energy_meV_per_magnetic_atom": 0.7}, {"order": "spins opposed in 2/3 of the Ce–Ce pairs at 4.37 Å and 2/3 at 8.68 Å", "energy_meV_per_magnetic_atom": 0.8}]}, "ground_state": {"method": "r²SCAN+rVV10", "program": "dft", "energy_above_hull_meV_per_atom": 39}, "notes_on_the_results": {"notes": ["By their coarse meshes of k-points, the list's energies can be several meV off.", "The magnetic order is undecided, since the lowest states are too close to rank with confidence. One of them has opposed spins and no net moment, and the values are for another.", "This is the lowest state found from five collinear starts. The list's distances and energies, per Ce, are from rougher runs with fewer k-points, on the structure relaxed from parallel spins. With the full k-points, and relaxed only where that promised a gain, the best other state lies 0.1 meV per Ce higher. The list leaves out the state without moments, which lies at +224.", "The ground state's Fermi level lies about 0.2 eV below a gap of about 0.5 eV, with 2 holes between them for every 16 atoms. It isn't a half-metal: the majority spin has a gap of 0.60 eV, but the Fermi level lies 0.18 eV below it.", "Its bands and formation energy have no values with spin–orbit coupling, since the further runs for that didn't find the crystal's magnetic state again.", "The sizes of their spin moments in μB with the coupling, and in brackets without it, are: Ce 0.75 (0.77), net 2.32 (2.36) per formula unit."]}}